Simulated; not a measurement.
{"formula": "GeO2", "space_group": "P4_12_12", "property": "point defect", "of": {"defect": "interstitial H"}, "method": {"name": "HSE06 supercell at one k-point, with the atoms held where r²SCAN left them after a search in PBEsol, and corrected for its size", "program": "VASP 6.6.1, with our DFT code for the band gap and the permittivities, and pydefect 0.10.1 for the correction"}, "notes": ["Charges from +1 to −1 were calculated, in a supercell of 48 atoms whose images lie 10.0 Å apart. There, at one mean-value k-point, away from Γ, VASP relaxed eleven defect structures with PBEsol, and then, with r²SCAN, the best at each charge that the defect held. A relaxation stops, often at its first step in the second functional, once it is predicted to gain under 4 meV more in the first or 8 meV in the second, and that gain is counted. One that runs out of steps may have up to 50 meV left. The size correction (after Kumagai and Oba) uses a static permittivity of 4.7 to 5.7 by axis.", "Only the nearest neighbours are listed, so longer bonds may be left out.", "The remaining notes are on the crystal's structure and ground state.", "The gap in r²SCAN is typically 20 to 30% too narrow, by our tests."], "caution": "Some of these results are doubtful; see the notes after them.", "structure": {"cell": {"a": 4.98, "c": 7.11}, "sites": [["Ge", "4a", 0.1742, 0.1742, 0], ["O", "8b", 0.1671, 0.7742, 0.4573]], "relaxed_in": "r²SCAN", "starting_structure": "a calculated one from the Materials Project"}, "values": {"host_band_gap_eV": 5.45, "stable_charges": null, "transition_levels": [{"charges": "+1/-1", "above_valence_band_eV": null, "below_conduction_band_eV": null}]}, "ground_state": {"method": "r²SCAN", "program": "our DFT code", "energy_above_hull_meV_per_atom": 72, "magnetic_order": "none"}, "notes_on_the_results": {"notes": ["VASP then ran HSE06 on three of the defect's structures and on the perfect cell, with the atoms held. Those are the states that were stable in r²SCAN or might become so, and the hybrid hasn't tested any other charge. The valence-band top is the perfect cell's highest level, moved by r²SCAN's step from its k-point to the true top, and the gap of 5.4 eV is HSE06's by our DFT code.", "As the Fermi level rises through the gap, the defect's charge seems to go from +1 to −1. (+1/−1) isn't settled: at a charge of 0, the study in r²SCAN, with self-interaction taken out, traps its electron, and the hybrid binds it less than that study does, and by under 0.6 eV if at all, on a structure from that study. Whatever that state's energy, the charges +1 and −1 cross 4.79 eV above the valence-band top and 0.65 eV below the conduction-band bottom, so the donor level is at least that deep. The charge of −1 may not be stable at all, since the state at a charge of 0 may lie lower.", "Counting from the valence-band top, the study from r²SCAN's energies, in the same gap, has (+1/0) at 4.23 eV; (0/−1) unsettled at 5.12 eV. That study's energy at a charge of 0 isn't plain r²SCAN's, whose self-interaction tends to spread a carrier. The trapped electron's energy is taken from its orbital, as calculated in the same structure without that carrier. Not all of that study's levels are settled.", "At a charge of +1, it has 1 O at 1.04 Å. At a charge of −1, it has 1 Ge at 1.55 Å.", "With self-interaction taken out, the study in r²SCAN traps an electron 1.21 eV from the conduction-band bottom, at a charge of 0. Methods can differ by half an eV or more on such a carrier, even on one structure.", "These further numbers aren't settled. A state at a charge of 0 isn't counted, since a carrier is bound less than in r²SCAN with its self-interaction taken out. If it is counted, then by HSE06's own states, at +1, 0 and −1, the metastable (+1/0) lies 0.50 eV below the conduction-band bottom.", "HSE06 often makes so wide a gap too narrow, by a few tenths of an eV or, in the widest, by over 2 eV, so levels may lie further from one edge or both than is given, and one just inside the true gap may be missed.", "The remaining notes are on the crystal's structure and ground state.", "The crystal lies 72 meV per atom above another structure of this formula, one from the Materials Project in space group P4_2/mnm."], "on_the_method": {"known_error": "This sort of defect wasn't checked systematically, but donors' levels deeper than 0.1 eV were 0.3 eV from measured ones on average, and anion vacancies' 0.5 eV."}}, "run_times": {"this_property": ["Our DFT code, r²SCAN single point (12 atoms, 64 k-points): 4 s on 4 vCPUs (AMD EPYC 9R45).", "Our DFT code, HSE06 single point (12 atoms, 32 k-points): 11 s on 16 vCPUs (AMD EPYC).", "Our DFT code, r²SCAN single point with band energies (12 atoms, 108 k-points, bands at 4 k-points): 6 s on 4 vCPUs (Intel Xeon 6975P-C).", "Our DFT code, r²SCAN DFPT Γ-point phonons, permittivity and Born charges with their ground state (12 atoms, 64 k-points, further k-points of its own for the field's response): 24 s on 16 vCPUs (AMD EPYC).", "pydefect, finite-size charge corrections, 20 runs: 2 to 3 s each on 4 vCPUs (AMD EPYC), summing to 51 s.", "Its runs, timed or not, include those on the perfect crystal, and the semilocal search for the defect's structures."]}}